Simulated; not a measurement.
{"title": "The residual resistivity of Ti5Si3 (Mn5Si3 type) with Ti on sites of Si, 6.2 for each 100 of all its sites, which is 17% of its Si sites", "composition, at.%": {"Ti": 68.8, "Si": 31.2}, "the perfect crystal": "Ti5Si3 (Mn5Si3 type), P6_3/mcm (193)", "series": ["The residual resistivity of Ti5Si3 (Mn5Si3 type) with Ti on sites of Si", "The residual resistivity of Ti5Si3 (Mn5Si3 type) with defects, about 6 for each 100 of all the crystal's sites", "The residual resistivity of silicides with the other element on sites of Si, about 6 for each 100 of all the crystal's sites"], "method": "The Kubo–Greenwood formula, summed by our own script on the levels and velocities of plane-wave PAW DFT in VASP 6.6.1, in r²SCAN, PBEsol and LDA, all on structures that PBEsol relaxed at 400 eV on 2×2×2 k-points. Each method has one self-consistent run on each cell, on 8 other inequivalent k-points, at 400 eV, with a Gaussian smearing of 0.1 eV and the PBE PAW datasets Si and Ti_pv. The runs have no spin, and no moments were tried. A periodic cell conducts perfectly by itself, so each one's conductivity, as a mean over directions, was summed with an added scattering rate η of 0.1 to 0.5 eV (a Lorentzian's half width), and fitted to 1/(ρ + aη) + cη. The result is the cells' mean ρ, and the extrapolation is our own. The atoms are at rest, so it leaves out phonons, as well as grain boundaries, surfaces, spin–orbit coupling and localisation beyond the cell.", "structures found by": "Three supercells of different shapes each had 120 Ti and 72 Si sites. In each, 12 random Si atoms were replaced by Ti. Each cell was shaken and relaxed on the learned potential PET-MAD, and PBEsol then relaxed its atoms and its cell. The disorder is frozen in, and wasn't annealed. We didn't calculate whether the crystal would hold so much, or would hold it in this form, so a real film may instead have other defects, clusters or a second phase.", "our tests": "We compared about 680 of our results with about 3 defects for each 100 sites, in PBEsol, with the dilute limit by another method and program, which they needn't match exactly. In hosts with ample carriers, about 530 defects with no spin gave a median of 0.99 times that limit, with four fifths between 0.78 and 1.22 times, and all between 0.3 and 2.5. Another 70 weak scatterers, whose limit is under 5 µΩ·cm, gave 0.8 to 2.3 times, and 34 that were run with spin 0.2 to 1.9. In semimetals and other hosts with few carriers, 46 gave 0.1 to 3.3 times. That leaves out the cases that we call unresolved and ten whose guests lay in another place, and no larger amount was compared. The functionals share these errors, so their spread is no bound on them.", "lab check": "This method narrowly passed its lab check on crystals. r²SCAN (or PBEsol, for three with moments) was off by a factor of 1.32 on average, where our limit for passing is 1.35, against the measured residual resistivities of 21 crystals with 2 to 26% of vacancies or solutes. It gave 0.6 to 1.3 times the measured value, but 3.5 times for one nitride whose perfect crystal is unstable. It put in the right order all ten pairs that differ only in amount, and whose measured values differ by over 20%. None had interstitials or exchanged atoms, and none was of NiAl, TiN, Ru, Mo, Rh or Ir.", "doubts": ["The perfect crystal should give zero, but gives 25 µΩ·cm in r²SCAN, 30 µΩ·cm in PBEsol and 31 µΩ·cm in LDA, as the fit can take low transitions between a crystal's own bands for scattering. This value may be too high by about as much.", "Some of these results are doubtful; see the notes after them."], "results": {"r²SCAN": {"the residual resistivity, in µΩ·cm": 175, "the same from each cell alone, µΩ·cm": [171, 174, 180], "the same from η of 0.2 to 0.6 eV, µΩ·cm": 182, "the same for the perfect crystal, which should give zero, µΩ·cm": 25.5, "states at the Fermi level, per eV and atom": 0.74, "the perfect crystal's states there": 0.51}, "PBEsol": {"the residual resistivity, in µΩ·cm": 169, "the same from each cell alone, µΩ·cm": [166, 168, 172], "the same from η of 0.2 to 0.6 eV, µΩ·cm": 176, "the same for the perfect crystal, which should give zero, µΩ·cm": 29.8, "states at the Fermi level, per eV and atom": 0.83, "the perfect crystal's states there": 0.56}, "LDA": {"the residual resistivity, in µΩ·cm": 168, "the same from each cell alone, µΩ·cm": [166, 168, 171], "the same from η of 0.2 to 0.6 eV, µΩ·cm": 174, "the same for the perfect crystal, which should give zero, µΩ·cm": 30.9, "states at the Fermi level, per eV and atom": 0.84, "the perfect crystal's states there": 0.57}}, "the methods' range, as % of their mean": 4, "the resistivity over the number of defects for each 100 of all the sites, µΩ·cm": {"r²SCAN": 28, "PBEsol": 27, "LDA": 27}, "the relaxed cells, in PBEsol": {"density, g/cm³": 4.51, "the perfect crystal's density, g/cm³": 4.46, "swelling over the perfect crystal with as many sites, % by volume (unsure by 0.5 points or more)": 1.9, "the largest principal strain of any cell against the perfect crystal, at equal volumes, % (unsure by up to 2 points)": 0.7, "rms move of the atoms from their sites, Å": 0.11, "shortest and typical distance from an atom of the first element to the nearest of the second, Å": {"Si–Si": [2.75, 3.0], "Si–Ti": [2.5, 2.55], "Ti–Ti": [2.47, 2.64]}}, "the first cell": {"vectors, Å": [[11.258, -6.467, -0.03], [7.471, 12.874, 0.021], [-0.02, 0.038, 15.249]], "atoms, Å": [["Si", 4.54, -0.01, 3.8], ["Si", 2.29, 3.9, 1.26], ["Si", 8.96, -2.63, 3.76], ["Si", 1.5, 2.53, 3.92], ["Si", 2.95, -0.01, 1.23], ["Si", 4.56, 0.01, 8.88], ["Si", 8.95, -2.53, 8.77], ["Si", 12.75, -3.85, 8.86], ["Si", 2.96, -0.02, 6.34], ["Si", 4.53, 0.02, 13.97], ["Si", 9.75, -3.92, 11.43], ["Si", 8.95, -2.53, 14.09], ["Si", 1.48, 2.57, 13.84], ["Si", 2.94, 0.0, 11.43], ["Si", 9.68, 3.92, 1.2], ["Si", 6.0, 2.52, 1.27], ["Si", 5.21, 3.89, 3.75], ["Si", 8.89, 2.53, 3.77], ["Si", 10.46, 0.0, 1.37], ["Si", 12.04, 0.05, 8.95], ["Si", 9.72, 3.95, 6.42], ["Si", 6.01, 2.53, 6.36], ["Si", 5.18, 3.92, 8.88], ["Si", 8.92, 2.55, 8.87], ["Si", 10.43, 0.04, 6.22], ["Si", 12.05, 0.0, 13.96], ["Si", 9.71, 3.92, 11.47], ["Si", 5.99, 2.54, 11.43], ["Si", 5.19, 3.93, 13.95], ["Si", 8.91, 2.55, 13.95], ["Si", 10.39, 0.01, 11.42], ["Si", 8.28, 6.42, 3.93], ["Si", 6.1, 10.31, 1.25], ["Si", 5.34, 8.92, 4.04], ["Si", 6.68, 6.43, 1.2], ["Si", 13.43, 2.55, 6.21], ["Si", 12.68, 3.92, 9.06], ["Si", 16.46, 2.57, 8.78], ["Si", 8.28, 6.45, 13.99], ["Si", 6.01, 10.4, 11.48], ["Si", 12.74, 3.85, 13.98], ["Si", 5.25, 8.96, 13.97], ["Si", 6.68, 6.46, 11.31], ["Si", 15.81, 6.4, 3.67], ["Si", 5.99, -2.53, 1.24], ["Si", 9.8, 8.94, 1.29], ["Si", 8.99, 10.37, 3.74], ["Si", 12.66, 8.98, 3.86], ["Si", 15.78, 6.45, 8.92], ["Si", 6.0, -2.52, 6.31], ["Si", 9.83, 8.98, 6.44], ["Si", 8.98, 10.38, 8.91], ["Si", 12.7, 8.99, 8.93], ["Si", 14.13, 6.43, 6.4], ["Si", 15.78, 6.46, 14.11], ["Si", 6.03, -2.5, 11.44], ["Si", 9.77, 8.99, 11.46], ["Si", 8.96, 10.36, 13.94], ["Si", 12.66, 8.99, 13.97], ["Si", 14.17, 6.47, 11.45], ["Ti", 11.27, -2.2, 2.51], ["Ti", 3.72, 2.18, 15.23], ["Ti", 3.73, 2.13, 2.52], ["Ti", 11.26, -2.12, 15.23], ["Ti", 1.89, -0.01, 3.76], ["Ti", 0.95, 1.62, 1.26], ["Ti", 8.33, -1.49, 1.26], ["Ti", 10.38, -4.91, 3.82], ["Ti", 2.85, 4.9, 3.76], ["Ti", 5.61, 0.0, 1.26], ["Ti", 9.69, -3.87, 1.26], ["Ti", 11.22, -2.03, 7.65], ["Ti", 3.77, 2.14, 5.07], ["Ti", 3.74, 2.14, 7.61], ["Ti", 11.17, -2.13, 4.97], ["Ti", 1.9, 0.02, 8.9], ["Ti", 0.82, 1.36, 6.39], ["Ti", 8.33, -1.49, 6.31], ["Ti", 10.32, -4.85, 8.94], ["Ti", 14.07, -1.53, 8.81], ["Ti", 5.62, 0.01, 6.34], ["Ti", 13.34, -2.67, 6.28], ["Ti", 9.79, -3.81, 6.37], ["Ti", 11.17, -2.13, 12.7], ["Ti", 3.75, 2.14, 10.14], ["Ti", 3.74, 2.15, 12.69], ["Ti", 11.18, -2.14, 10.15], ["Ti", 1.86, 0.01, 13.96], ["Ti", 0.82, 1.45, 11.4], ["Ti", 8.43, -1.62, 11.43], ["Ti", 10.34, -4.84, 13.93], ["Ti", 2.81, 4.88, 13.99], ["Ti", 5.61, 0.02, 11.42], ["Ti", 13.43, -2.62, 11.38], ["Ti", 7.47, 4.3, 2.51], ["Ti", 11.15, 2.15, 15.21], ["Ti", 11.13, 2.25, 2.49], ["Ti", 7.42, 4.3, 15.22], ["Ti", 9.22, 0.0, 3.8], ["Ti", 8.39, 1.59, 1.25], ["Ti", 4.68, 4.83, 1.22], ["Ti", 6.54, 1.58, 3.8], ["Ti", 10.32, 4.84, 3.82], ["Ti", 13.21, -0.04, 1.2], ["Ti", 11.99, 0.1, 3.79], ["Ti", 7.44, 4.33, 7.62], ["Ti", 11.09, 2.23, 5.11], ["Ti", 11.21, 2.17, 7.65], ["Ti", 7.46, 4.25, 5.06], ["Ti", 9.36, 0.03, 8.85], ["Ti", 8.39, 1.62, 6.35], ["Ti", 4.62, 4.83, 6.29], ["Ti", 6.55, 1.61, 8.89], ["Ti", 10.29, 4.9, 8.93], ["Ti", 13.12, -0.02, 6.45], ["Ti", 7.44, 4.32, 12.7], ["Ti", 11.15, 2.16, 10.18], ["Ti", 11.18, 2.15, 12.72], ["Ti", 7.45, 4.25, 10.17], ["Ti", 9.37, 0.03, 14.0], ["Ti", 8.38, 1.6, 11.43], ["Ti", 4.6, 4.87, 11.43], ["Ti", 6.54, 1.61, 13.97], ["Ti", 10.27, 4.85, 13.96], ["Ti", 13.14, 0.03, 11.44], ["Ti", 15.17, 4.12, 2.59], ["Ti", 7.52, 8.61, 15.24], ["Ti", 7.52, 8.54, 2.53], ["Ti", 15.08, 4.26, 15.2], ["Ti", 5.65, 6.39, 3.7], ["Ti", 4.7, 8.02, 1.31], ["Ti", 11.99, 4.98, 1.26], ["Ti", 14.26, 1.43, 3.74], ["Ti", 6.61, 11.26, 3.82], ["Ti", 9.31, 6.44, 1.31], ["Ti", 13.47, 2.62, 1.26], ["Ti", 12.79, 3.8, 3.8], ["Ti", 14.9, 4.3, 7.66], ["Ti", 7.68, 8.66, 5.07], ["Ti", 7.57, 8.57, 7.69], ["Ti", 15.05, 4.31, 5.13], ["Ti", 5.42, 6.47, 8.85], ["Ti", 15.7, 1.35, 6.39], ["Ti", 12.14, 4.83, 6.42], ["Ti", 14.02, 1.66, 8.85], ["Ti", 6.59, 11.38, 8.96], ["Ti", 9.46, 6.47, 6.4], ["Ti", 8.17, 6.46, 8.95], ["Ti", 5.95, 10.14, 6.41], ["Ti", 6.7, 6.52, 6.29], ["Ti", 15.03, 4.33, 12.72], ["Ti", 7.47, 8.68, 10.21], ["Ti", 7.48, 8.59, 12.7], ["Ti", 15.01, 4.31, 10.18], ["Ti", 5.63, 6.45, 13.92], ["Ti", 15.9, 1.62, 11.38], ["Ti", 12.04, 5.02, 11.5], ["Ti", 14.11, 1.55, 13.99], ["Ti", 6.57, 11.31, 13.97], ["Ti", 9.36, 6.46, 11.49], ["Ti", 13.44, 2.66, 11.45], ["Ti", 3.77, -2.14, 2.52], ["Ti", 14.88, 8.62, 15.24], ["Ti", 14.87, 8.58, 2.59], ["Ti", 11.2, 10.75, 15.24], ["Ti", 13.05, 6.46, 3.9], ["Ti", 12.18, 7.97, 1.28], ["Ti", 8.47, 11.23, 1.23], ["Ti", 10.3, 8.04, 3.83], ["Ti", 6.54, -1.6, 3.79], ["Ti", 17.17, 6.39, 1.26], ["Ti", 14.34, 6.3, 1.34], ["Ti", 3.78, -2.13, 7.63], ["Ti", 14.95, 8.54, 5.1], ["Ti", 14.92, 8.59, 7.63], ["Ti", 11.2, 10.72, 5.09], ["Ti", 13.11, 6.47, 8.93], ["Ti", 12.18, 8.05, 6.39], ["Ti", 8.38, 11.28, 6.34], ["Ti", 10.34, 8.01, 8.95], ["Ti", 6.56, -1.57, 8.89], ["Ti", 16.83, 6.42, 6.34], ["Ti", 3.76, -2.12, 12.69], ["Ti", 7.49, -4.26, 10.17], ["Ti", 7.5, -4.27, 12.7], ["Ti", 3.77, -2.13, 10.17], ["Ti", 13.09, 6.46, 13.98], ["Ti", 12.16, 8.07, 11.45], ["Ti", 8.4, 11.29, 11.44], ["Ti", 10.29, 8.03, 13.98], ["Ti", 6.55, -1.56, 13.96], ["Ti", 16.81, 6.44, 11.5]]}, "notes_on_the_results": {"doubts": ["The perfect crystal has few or slow carriers, which so few k-points sample poorly, so with few or weak defects the value may be off severalfold."]}, "run_times": ["relaxations with the learned potential PET-MAD, and not DFT, 4 runs (192 atoms): 19 to 52 s each on 4 vCPUs (AMD EPYC, Intel Xeon).", "PBEsol relaxation, in VASP, 4 runs (192 atoms): 1,477 to 4,198 s each on 32 vCPUs (AMD EPYC, Intel Xeon).", "r²SCAN single point with optical matrix elements, in VASP, 6 runs (192 atoms): 2,110 to 5,239 s each on 32 vCPUs (AMD EPYC, Intel Xeon).", "PBEsol single point with optical matrix elements, in VASP, 6 runs (192 atoms): 1,418 to 3,861 s each on 32 vCPUs (AMD EPYC).", "LDA single point with optical matrix elements, in VASP, 6 runs (192 atoms): 1,904 to 2,805 s each on 32 vCPUs (AMD EPYC, Intel Xeon)."]}